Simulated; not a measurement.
{"formula": "LaSiBO5", "space_group": "P3_1", "property": "self-trapping of a carrier as a small polaron", "of": {"carrier": "electron"}, "method": {"name": "r²SCAN supercell at one k-point, searched from several distortions in PBEsol, with the carrier's self-interaction avoided by taking its energy from an orbital of the distorted, neutral cell and its forces from a run with a twentieth of it, and corrected for the cell's size", "program": "VASP 6.6.1, with our DFT code for the permittivities, and pydefect 0.10.1 for the correction", "known_error": "In 34 cases in oxides and halides, of which only three were free holes, it agreed with measurement on whether a carrier traps itself."}, "notes": ["The remaining notes are on the crystal's structure and ground state.", "The gap in r²SCAN is typically 20 to 30% too narrow, by our tests."], "caution": "Some of these results are doubtful; see the notes after them.", "values": {"trapping_energy_eV": null}, "structure": {"cell": {"a": 6.89, "c": 6.738}, "sites": [["La", "3a", -0.0008, 0.4093, 0], ["Si", "3a", -0.002, 0.4135, 0.5016], ["B", "3a", 0.1011, 0.1133, 0.3123], ["O", "3a", -0.0513, 0.9476, 0.4518], ["O", "3a", 0.1348, 0.6068, 0.6611], ["O", "3a", 0.1532, 0.3465, 0.361], ["O", "3a", 0.3324, 0.1414, 0.3137], ["O", "3a", 0.5458, 0.3987, 0.6716]], "relaxed_in": "r²SCAN", "starting_structure": "a measured one from the Crystallography Open Database"}, "ground_state": {"method": "r²SCAN", "program": "our DFT code", "energy_above_hull_meV_per_atom": 0, "magnetic_order": "none"}, "notes_on_the_results": {"notes": ["The supercell has 72 atoms, and its images lie 9.6 Å apart. In that cell, at one mean-value k-point, away from Γ, VASP relaxed two starting distortions with PBEsol, and then with r²SCAN the lowest that stayed localised. In r²SCAN, at that k-point, the undistorted cell's lowest empty orbital is 100% on La, counting only what lies within spheres about the atoms, which would miss much of it if it is s-like. The electron's level is the energy of the lowest empty orbital of the distorted, neutral cell.", "Self-trapping energy: not settled, since the electron is bound by 1.02 eV on La, whose empty 4f levels r²SCAN puts too low, so neither the site nor the energy can be trusted.", "In the lowest state whose relaxation finished in r²SCAN, the electron traps itself and gains 1.02 eV over a free one at the conduction-band bottom, and its level lies 2.11 eV below that edge. These numbers, and the structure below, are only for information and may be wrong.", "99% of its orbital is on one La. The La's 10 bonds to O, of 2.41 to 3.37 Å, change by between −0.05 and +0.17 Å.", "These energies already include pydefect's correction for the cell's small size, mostly for the ions' polarisation beyond it. It lowers the electron's energy by 0.45 eV and deepens its level by 0.90 eV, but those parts depend on the supercell. The correction uses a high-frequency permittivity of 3.3, and a static permittivity of 10.4 to 11.8 by axis.", "The remaining notes are on the crystal's structure and ground state.", "The crystal's relaxation moved far from the starting structure."]}, "run_times": {"this_property": ["Our DFT code, r²SCAN single point (24 atoms, 4×4×4 k-mesh): 14 s on 4 vCPUs (AMD EPYC).", "Our DFT code, r²SCAN DFPT Γ-point phonons, permittivity and Born charges with their ground state (24 atoms, 4×4×4 k-mesh, further k-points of its own for the field's response): 64 s on 16 vCPUs (AMD EPYC).", "pydefect, finite-size charge corrections, 4 runs: 2 to 3 s each on 4 vCPUs, summing to 11 s."]}}